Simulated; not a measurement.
{"material": "amorphous SiO₂/largely crystalline HfO₂ with an oxide layer of 50% Al and 50% Mg", "family": "dipole layers between amorphous silica and largely crystalline hafnia", "design": {"dopant": "Al", "codopant": "Mg", "share": 50}, "added_cations_1e14_per_cm2": {"Al": 3.63, "Mg": 3.63}, "method": "Learned potentials made this structure. NEP89 quenched the two films, and PET-MAD relaxed them, and then, with every mass set to 25 u, melted the middle of the stack at 5000 K, held it at 3200 K for 4.5 ps, cooled it to 1400 K in 9 ps and then to 100 K, and relaxed it. r²SCAN at 500 eV (PAW, Γ point, dipole correction) then relaxed it for up to 12 steps, towards 0.12 eV/Å. Atoms tagged 0 stayed where the potentials put them, and those tagged 2 moved as one body. The undoped stacks' and crystalline oxides' values were calculated beforehand in the DFT code, with the same PAW files. A threshold shift is the vacuum step of a blank, which is the same stack with a layer of HfO₂, less this stack's.", "check_against_measurements": "This method missed its check: for six elements, differences between mean shifts were 0.32 V off, where 0.25 was allowed and predicting no change gives 0.44. That supports a large change's direction, and not its size. The other quantities are unchecked. Measured with Al alone, in other stacks: +40 mV for each 10¹⁴/cm² (Suarez-Segovia et al., IEEE Electron Device Letters), and +0.12 V for 0.56 nm of its oxide (Zheng et al., IEEE Transactions on Electron Devices, 2022).", "limits": "There is no silicon channel, gate metal or fixed charge, and the layer was put at the interface by hand. The potentials have no explicit long-range electrostatics. PET-MAD's energies favour large dipoles more than r²SCAN's do, so it probably exaggerates differences between layers. The slab's free faces can set its gap. The melt's height is fixed by an assumed volume for each oxide, which the added thickness mostly repeats.", "note": "This is one small glass. Its step scatters from glass to glass by 0.6 to 1.2 V, depending on the layer, so only the mean of many is a prediction. A state's shares are as the DFT code divides it among the atoms, and another division would give other shares.", "zero_of_the_shifts": "The blank only adds HfO₂ to HfO₂, which should shift nothing, yet its vacuum step lies 0.26 ± 0.05 V from that of the stack with no layer, for an unknown cause. So the zero of these shifts is unsure by about that much, and those from the blank were mostly more negative than the measured ones.", "threshold_shift_of_all_cells_V": {"mean": -0.264, "standard_error": 0.083, "cells": 128, "mean_from_the_stack_with_no_layer": 0.0}, "r2SCAN": {"vacuum_step_hafnia_less_silica_eV": -1.954, "slab_gap_eV": 3.904, "highest_filled_state_shares": {"Si": 0.03, "O": 0.95, "Hf": 0.0, "Mg": 0.0, "Al": 0.01}, "lowest_empty_state_shares": {"Si": 0.0, "O": 0.45, "Hf": 0.53, "Mg": 0.0, "Al": 0.01}, "threshold_shift_V": 0.353, "largest_force_left_eV_per_angstrom": 0.116, "dopants": {"Al": {"effective_coordination_number": 3.85, "oxygen_bond_angstrom": 1.762, "share_of_its_oxygens_on_Si": 0.58, "share_of_its_oxygens_on_Hf": 0.25}, "Mg": {"effective_coordination_number": 4.07, "oxygen_bond_angstrom": 1.995, "share_of_its_oxygens_on_Si": 0.5, "share_of_its_oxygens_on_Hf": 0.5}}, "Si_O_Si_bridges": 40, "oxygens_on_one_Si": 16, "O_O_bonds": 0}, "structure_from_the_learned_potentials": {"cell_angstrom": [10.5, 10.5, 28.0], "elements": "Si Si Si Si O Si O O O O O O O O Si O Si O O O O Si Si O Si O Si Si O Si O Si O O Si O O Si Si O Si O O O Si O Si O O O O O O O O Si O O O Si O O O O O O Si O O O Si O O O O Hf Hf Hf O O Hf O Hf O Hf O O Hf O O Hf Hf O O Hf Hf O O Hf Hf O O O O Hf O O Hf O Hf O O Hf O O O O O O O Hf O O O O Hf Hf O O O O O Hf Hf O O O O O O O O Hf Hf O Mg O Al O O O O Al O Al Al Mg O O Mg Mg O", "tags": "101101010100101010011001100100000010100100011100110111110010110101011110122222222111122111122121111111221112212121212212111211212211122212122222111111111111111111", "positions_angstrom": [[4.2, 1.2, 10.906], [0.029, 0.477, 6.15], [5.032, 2.069, 13.904], [1.371, 0.958, 9.763], [0.359, 4.674, 5.51], [8.996, 1.621, 10.311], [9.82, 3.483, 7.532], [8.008, 0.357, 14.208], [0.684, 6.24, 7.72], [6.501, 8.868, 13.22], [0.181, 1.954, 5.498], [3.672, 9.9, 7.802], [9.896, 7.523, 10.112], [10.15, 7.222, 5.521], [4.367, 3.855, 9.465], [7.643, 7.976, 5.599], [10.29, 6.176, 9.15], [6.54, 6.491, 7.397], [8.519, 3.264, 5.23], [4.765, 10.348, 10.177], [2.653, 6.19, 11.758], [5.299, 6.483, 8.409], [2.772, 0.63, 7.2], [7.899, 1.946, 17.02], [8.019, 9.331, 13.519], [7.267, 3.893, 7.452], [9.726, 9.904, 8.67], [6.29, 6.14, 15.456], [4.418, 3.445, 7.901], [9.18, 8.419, 6.026], [9.658, 9.838, 5.35], [4.358, 3.107, 6.331], [4.987, 6.878, 5.319], [2.139, 1.494, 8.428], [8.132, 5.62, 12.947], [1.559, 10.446, 6.358], [8.469, 1.583, 11.8], [0.732, 6.16, 6.09], [6.57, 6.749, 5.809], [5.216, 7.992, 9.041], [3.713, 6.039, 5.981], [9.44, 8.628, 7.645], [3.912, 6.239, 7.585], [4.915, 2.51, 10.267], [4.104, 9.172, 9.247], [6.473, 2.752, 13.679], [8.556, 4.02, 8.407], [9.779, 0.637, 7.594], [4.588, 1.158, 12.5], [9.495, 6.6, 12.769], [2.232, 6.563, 5.588], [0.129, 1.848, 10.278], [5.282, 5.258, 9.511], [8.99, 9.072, 12.194], [8.36, 2.952, 9.608], [9.996, 7.874, 11.719], [7.074, 5.351, 5.159], [8.817, 5.601, 8.73], [0.458, 5.208, 10.217], [9.993, 3.36, 5.921], [3.775, 8.279, 12.614], [2.564, 1.007, 10.874], [3.708, 4.437, 5.633], [0.704, 9.977, 9.406], [3.584, 1.677, 6.242], [3.959, 3.13, 14.427], [7.146, 3.866, 5.827], [2.93, 4.035, 10.113], [2.918, 8.429, 10.106], [8.667, 0.107, 9.697], [2.587, 7.792, 11.593], [5.812, 2.971, 5.597], [9.896, 0.277, 16.852], [0.796, 6.649, 22.788], [7.799, 6.649, 22.781], [4.299, 0.03, 21.311], [6.048, 2.695, 22.411], [7.798, 0.032, 21.312], [6.048, 4.165, 21.018], [9.55, 6.694, 20.826], [9.547, 2.694, 22.418], [3.064, 5.268, 16.238], [0.896, 9.324, 17.529], [6.184, 3.351, 18.472], [9.782, 6.94, 15.227], [6.049, 6.693, 20.826], [9.549, 4.166, 21.027], [4.323, 4.06, 17.367], [3.849, 8.998, 15.2], [4.325, 7.983, 18.885], [6.166, 8.319, 18.256], [7.799, 5.28, 21.308], [7.794, 3.842, 22.838], [2.444, 0.084, 17.157], [0.798, 5.282, 21.314], [7.813, 4.089, 17.583], [10.024, 7.958, 16.92], [6.41, 7.265, 16.605], [0.725, 4.354, 17.282], [2.682, 1.366, 18.638], [9.788, 3.218, 18.114], [1.051, 8.247, 12.014], [2.545, 1.446, 20.829], [2.547, 9.418, 21.027], [9.44, 1.294, 18.596], [0.763, 0.43, 19.081], [7.747, 5.971, 14.608], [0.796, 0.032, 21.314], [6.05, 1.442, 20.828], [3.077, 7.267, 15.22], [2.544, 6.696, 20.83], [5.139, 0.784, 14.849], [4.298, 5.281, 21.31], [9.363, 5.541, 16.876], [4.3, 6.647, 22.784], [4.314, 0.411, 19.303], [9.547, 9.417, 21.022], [4.299, 3.84, 22.837], [2.218, 3.196, 17.912], [6.049, 9.414, 21.022], [6.018, 1.306, 18.599], [8.01, 8.137, 18.925], [2.272, 7.82, 17.009], [0.798, 1.4, 22.789], [8.068, 5.319, 19.108], [9.498, 6.91, 18.696], [2.548, 2.694, 22.414], [7.79, 0.445, 19.226], [7.797, 9.091, 22.839], [0.795, 9.092, 22.839], [5.011, 6.42, 14.506], [0.87, 5.581, 18.887], [2.702, 6.926, 18.784], [2.547, 7.945, 22.415], [4.299, 9.089, 22.838], [0.798, 3.842, 22.841], [4.354, 2.005, 17.422], [7.798, 1.4, 22.788], [3.963, 5.224, 18.94], [4.297, 1.398, 22.783], [2.548, 4.167, 21.025], [9.547, 1.445, 20.832], [6.048, 7.943, 22.411], [9.547, 7.944, 22.412], [0.627, 4.259, 15.266], [4.745, 9.789, 13.586], [1.174, 7.044, 14.672], [8.79, 1.059, 15.674], [1.282, 3.935, 12.758], [8.818, 4.139, 13.047], [8.783, 8.509, 14.691], [0.838, 8.157, 19.121], [8.047, 2.186, 13.313], [9.451, 2.277, 14.531], [1.797, 4.746, 11.2], [10.378, 3.623, 13.778], [4.274, 0.015, 16.338], [6.883, 5.972, 12.096], [6.161, 4.747, 16.354], [2.464, 4.228, 14.381], [5.51, 7.197, 12.654], [5.931, 10.096, 17.451]]}, "structure_after_r2SCAN": {"cell_angstrom": [10.5, 10.5, 28.0], "elements": "Si Si Si Si O Si O O O O O O O O Si O Si O O O O Si Si O Si O Si Si O Si O Si O O Si O O Si Si O Si O O O Si O Si O O O O O O O O Si O O O Si O O O O O O Si O O O Si O O O O Hf Hf Hf O O Hf O Hf O Hf O O Hf O O Hf Hf O O Hf Hf O O Hf Hf O O O O Hf O O Hf O Hf O O Hf O O O O O O O Hf O O O O Hf Hf O O O O O Hf Hf O O O O O O O O Hf Hf O Mg O Al O O O O Al O Al Al Mg O O Mg Mg O", "tags": "101101010100101010011001100100000010100100011100110111110010110101011110122222222111122111122121111111221112212121212212111211212211122212122222111111111111111111", "positions_angstrom": [[4.204, 1.25, 10.88], [0.029, 0.477, 6.15], [5.244, 2.167, 13.816], [1.372, 0.966, 9.76], [0.359, 4.674, 5.51], [8.991, 1.609, 10.249], [9.82, 3.483, 7.532], [8.224, 0.423, 14.08], [0.684, 6.24, 7.72], [6.725, 8.974, 12.991], [0.181, 1.954, 5.498], [3.672, 9.9, 7.802], [10.002, 7.584, 10.005], [10.15, 7.222, 5.521], [4.396, 3.884, 9.433], [7.643, 7.976, 5.599], [10.294, 6.184, 9.113], [6.54, 6.491, 7.397], [8.519, 3.264, 5.23], [4.783, 10.384, 10.177], [2.724, 6.194, 11.694], [5.299, 6.483, 8.409], [2.772, 0.63, 7.2], [8.291, 2.027, 16.773], [8.233, 9.428, 13.354], [7.267, 3.893, 7.452], [9.726, 9.904, 8.67], [6.65, 6.213, 15.204], [4.418, 3.445, 7.901], [9.18, 8.419, 6.026], [9.658, 9.838, 5.35], [4.358, 3.107, 6.331], [4.987, 6.878, 5.319], [2.139, 1.494, 8.428], [8.42, 5.677, 12.713], [1.559, 10.446, 6.358], [8.458, 1.526, 11.723], [0.732, 6.16, 6.09], [6.57, 6.749, 5.809], [5.269, 8.007, 9.036], [3.713, 6.039, 5.981], [9.44, 8.628, 7.645], [3.912, 6.239, 7.585], [4.923, 2.56, 10.262], [4.166, 9.198, 9.219], [6.641, 2.893, 13.481], [8.556, 4.02, 8.407], [9.779, 0.637, 7.594], [4.613, 1.27, 12.47], [9.77, 6.676, 12.595], [2.232, 6.563, 5.588], [0.122, 1.859, 10.245], [5.312, 5.275, 9.522], [9.209, 9.183, 12.04], [8.346, 2.953, 9.596], [10.185, 7.975, 11.58], [7.074, 5.351, 5.159], [8.817, 5.601, 8.73], [0.442, 5.233, 10.206], [9.993, 3.36, 5.921], [3.925, 8.231, 12.573], [2.572, 1.035, 10.869], [3.708, 4.437, 5.633], [0.702, 9.988, 9.418], [3.584, 1.677, 6.242], [4.231, 3.236, 14.485], [7.146, 3.866, 5.827], [2.933, 4.079, 9.975], [2.999, 8.435, 10.066], [8.635, 0.1, 9.65], [2.712, 7.797, 11.541], [5.812, 2.971, 5.597], [10.341, 0.381, 16.549], [1.304, 6.772, 22.439], [8.307, 6.772, 22.432], [4.807, 0.153, 20.961], [6.556, 2.818, 22.062], [8.306, 0.155, 20.963], [6.556, 4.288, 20.669], [10.058, 6.817, 20.476], [10.055, 2.817, 22.068], [3.322, 5.4, 15.98], [1.349, 9.425, 17.221], [6.642, 3.466, 18.171], [10.11, 7.044, 14.958], [6.557, 6.816, 20.476], [10.057, 4.288, 20.677], [4.711, 4.115, 16.961], [4.311, 9.025, 15.023], [4.752, 8.114, 18.58], [6.634, 8.379, 18.022], [8.307, 5.403, 20.958], [8.302, 3.965, 22.489], [2.907, 0.177, 16.844], [1.307, 5.405, 20.964], [8.243, 4.205, 17.286], [10.457, 8.094, 16.609], [6.818, 7.308, 16.368], [1.191, 4.484, 16.965], [3.167, 1.461, 18.3], [10.226, 3.34, 17.77], [1.217, 8.354, 11.918], [3.053, 1.568, 20.479], [3.055, 9.541, 20.678], [9.943, 1.424, 18.286], [1.251, 0.545, 18.767], [8.079, 6.026, 14.357], [1.304, 0.155, 20.964], [6.558, 1.565, 20.478], [3.439, 7.354, 14.871], [3.052, 6.819, 20.48], [5.488, 0.863, 14.691], [4.806, 5.404, 20.96], [9.782, 5.674, 16.575], [4.808, 6.77, 22.434], [4.81, 0.5, 18.954], [10.055, 9.54, 20.672], [4.807, 3.963, 22.487], [2.64, 3.262, 17.548], [6.557, 9.537, 20.672], [6.534, 1.428, 18.268], [8.489, 8.236, 18.647], [2.677, 7.922, 16.685], [1.306, 1.523, 22.439], [8.531, 5.434, 18.794], [9.975, 7.032, 18.367], [3.056, 2.817, 22.064], [8.304, 0.561, 18.909], [8.305, 9.214, 22.489], [1.303, 9.215, 22.49], [5.369, 6.472, 14.256], [1.323, 5.685, 18.585], [3.175, 7.003, 18.414], [3.055, 8.068, 22.066], [4.807, 9.212, 22.488], [1.306, 3.965, 22.492], [4.831, 2.098, 17.139], [8.306, 1.522, 22.438], [4.432, 5.317, 18.545], [4.805, 1.521, 22.433], [3.056, 4.29, 20.675], [10.056, 1.568, 20.482], [6.556, 8.066, 22.062], [10.055, 8.066, 22.062], [0.919, 4.299, 14.986], [5.014, 9.89, 13.412], [1.499, 7.115, 14.406], [9.127, 1.092, 15.458], [1.518, 3.856, 12.547], [9.071, 4.184, 12.802], [8.988, 8.571, 14.501], [1.303, 8.277, 18.814], [8.212, 2.274, 13.193], [9.681, 2.34, 14.31], [1.849, 4.788, 11.068], [10.614, 3.639, 13.554], [4.765, -0.019, 16.184], [7.197, 6.083, 11.847], [6.538, 4.802, 16.044], [2.723, 4.314, 14.086], [5.817, 7.289, 12.416], [6.47, 10.142, 17.19]]}, "run_times": ["melt and quench of 2 cells with the learned potential PET-MAD, 64 runs (162 atoms): 2,383 to 5,736 s each on 4 vCPUs (AMD EPYC, Intel Xeon).", "r²SCAN relaxation, 128 runs (162 atoms): 90 to 1,083 s each on 16 vCPUs (AMD EPYC, Intel Xeon).", "HSE06 single point, 4 runs (162 atoms): 473 to 665 s each on 16 vCPUs (AMD EPYC, Intel Xeon)."]}